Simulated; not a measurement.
{"formula": "Au5In", "space_group": "Cmmm", "property": "relaxed structure and formation energy", "method": {"name": "r²SCAN", "program": "dft", "known_error": "On alloys and other crystals with few anions or none in our tests, it missed measured formation enthalpies by 0.05 eV per atom and volumes by 1.5% on average. Its competing phases and elements may have used any of our builds. Put on one zero, their energies agreed within 0.13 meV per atom in nine of ten, but about one magnetic run in fifty ended in another state."}, "notes": ["A learned potential took the relaxation's first steps, and DFT finished it. No distortion of lower symmetry was looked for, except any that an order of spins or orbitals brings, so the crystal may be unstable against one.", "The values with spin–orbit coupling rest on a further run, with no atom moved. All the others leave it out.", "The hull is built from a list of measured and predicted phases of these elements, in the same method. Most of those were relaxed by a learned potential and then loosely by DFT, which in a few left the potential's cell as it was.", "In our tests the cohesive energies of 22 transition metals missed by 0.4 eV per atom on average, and a compound carries its elements' errors in proportion.", "The states at the Fermi level are averaged over about 0.1 eV.", "A label such as Au1 counts that element's sites, in the structure's order.", "The formation energy is relative to fcc Au and tetragonal In."], "structure": {"cell": {"a": 4.149, "b": 12.497, "c": 4.186}, "sites": [["Au", "2a", 0, 0, 0], ["Au", "4i", 0, 0.3312, 0], ["Au", "4j", 0, 0.1648, 0.5], ["In", "2c", 0.5, 0, 0.5]], "relaxed_in": "r²SCAN", "before_relaxation": {"source": "a calculated one from the Alexandria database", "space_group": "P2/m", "cell": {"a": 4.208, "b": 4.206, "c": 6.619, "beta": 107.06}, "sites": [["Au", "1a", 0, 0, 0], ["Au", "2m", 0.3291, 0, 0.6618], ["Au", "2n", 0.1668, 0.5, 0.3304], ["In", "1e", 0.5, 0.5, 0]]}}, "values": {"formation_energy_eV_per_atom": -0.089, "energy_above_hull_meV_per_atom": 6, "cohesive_energy_eV_per_atom": 3.34, "band_gap_eV": 0.0, "states_at_fermi_level_per_eV_per_atom": 0.29, "unenhanced_sommerfeld_coefficient_mJ_per_K2_per_mol_of_atoms": 0.68, "density_g_per_cm3": 16.83, "volume_Å3_per_atom": 18.09, "magnetic_order": "none", "formation_energy_with_spin_orbit_eV_per_atom": -0.088, "band_gap_with_spin_orbit_eV": 0.0, "states_at_fermi_level_with_spin_orbit_per_eV_per_atom": 0.31, "dimensions_of_bonding": 3, "is_polar": false, "nearest_neighbours_Å": {"Au–Au": 2.9, "Au–In": 2.92}, "neighbours": {"Au1": "8 Au (4 at 2.94 and 4 at 2.96 Å) and 4 In at 2.95 Å [cuboctahedron]", "Au2": "10 Au (2 at 2.90, 6 at 2.95 and 2 at 2.96 Å) and 2 In at 2.97 Å [cuboctahedron]", "Au3": "2 In at 2.92 Å and 10 Au (2 at 2.94, 6 at 2.95 and 2 at 2.97 Å) [cuboctahedron]", "In": "12 Au (4 at 2.92, 4 at 2.95 and 4 at 2.97 Å) [cuboctahedron]"}, "lowest_mixture_of_other_formulas": [{"formula": "Au10In3", "space_group": "P6_3/m", "share_of_atoms": 0.722, "formation_energy_eV_per_atom": -0.131, "structure_is_from": "the Materials Project"}, {"formula": "Au", "share_of_atoms": 0.278}], "energy_above_that_mixture_meV_per_atom": 6}, "notes_on_the_results": {"notes": ["The crystal's relaxation began in space group P2/m with 6 atoms in the primitive cell, and ended within 0.03 Å of the higher symmetry of space group Cmmm.", "Another structure of this formula, one from Alexandria in space group R32, lies 6 meV per atom below the crystal. That structure has a formation energy of −0.095 eV per atom and 18.1 Å³ per atom, and is listed with 6 atoms in its primitive cell. On its own mesh of k-points, that structure's gap is zero in r²SCAN.", "No lower state came from starting with parallel spins."]}, "run_times": {"relaxation_and_ground_state": ["The learned potential PET-MAD, first guess at the structure, which DFT may not use (6 atoms): 8 s on 4 vCPUs (Intel Xeon).", "r²SCAN single point, 5 runs (6 atoms): from 10 s (90 k-points, spin-polarised) to 24 s (768 k-points) on 4 vCPUs (Intel Xeon), summing to 74 s.", "r²SCAN relaxation, 2 runs (6 atoms): 8 s (324 k-points, 10 steps) and 22 s (768 k-points, 8 steps) on 16 vCPUs.", "r²SCAN single point with band energies (6 atoms, 400 k-points, bands at 318 k-points): 16 s on 16 vCPUs (Intel Xeon).", "r²SCAN single point with density of states (6 atoms, 300 k-points, 2,400-point k-mesh for the density of states): 10 s on 16 vCPUs (Intel Xeon).", "r²SCAN+SOC single point with density of states (6 atoms, 300 k-points, 2,400-point k-mesh for the density of states): 36 s on 16 vCPUs (Intel Xeon).", "Together these used 30 vCPU-minutes."]}}